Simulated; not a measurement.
{"series": "A film of tetragonal (P4mm) KNbO₃ (001), 17 cation planes thick, at the polar bulk's lattice, between Ag(001) electrodes", "what_changes": "the film's endings", "about": "These values are gathered from the members' own records, and the series may have further members that aren't given here. A pair of members is compared in the methods that have both. The methods disagree on it if two put it in opposite orders, each by more than any stated margin, and it's otherwise too close to tell if one is within that margin. Signs are counted likewise. A percentage is null where the mean size is within the margin. Agreement between methods doesn't show that they're right.", "quantities": [{"quantity": "the upward polarisation in the film's middle, as a share of the bulk's at the same strain, after relaxing from the upward state", "methods_and_checks": ["Each is a shorted, periodic stack at 0 K, relaxed in r²SCAN+rVV10 in VASP from one domain, with interfaces that the learned potential PET-MAD proposed. The other methods are single points on that structure. The electrodes are strained onto the film, by amounts and in cells that can differ between members. An alloy is one ordered arrangement. A stack with an electrode of pure Fe, Co or Ni has collinear spin, and any other has no spin, even if it's magnetic. The barriers' changes on switching also miss our mark. Eight are a mean of 0.7 eV (130%) from measured ones, which is worse than guessing no change. SrRuO₃'s screening length on BaTiO₃ is 2.1 and 3.4 times two measured ones. An electrode twice as thick moved two stacks' changes by 0.05 eV (14 and 10%). Faces of nearly the same energy can have very different barriers, and the search can miss a lower one. Between HfO₂, Hf₀.₅Zr₀.₅O₂ and ZrO₂ on one electrode, beyond the usual shift between those films, 30% of the barriers differed by over 0.25 eV (14% of their mean), and the worst by 2.5 eV, which can reverse the change on switching. So such a difference may come from the face that was found, and not from the film or electrode."], "members": [{"member": "ending in KO", "note": "It has doubts on the k-mesh. ", "r²SCAN+rVV10": 0.55}, {"member": "ending in NbO₂", "note": "Polarised upwards: Its polar displacements reverse part of the way across, and point inwards on both sides, so its polarisation and field are only means over two opposed domains. It has doubts on the k-mesh and a rough line-up. ", "r²SCAN+rVV10": 0.03}]}]}